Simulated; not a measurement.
{"formula": "TmCo6Ge6", "space_group": "P6/mmm", "property": "Bader charges", "method": {"name": "r²SCAN, with Bader's analysis of the density", "program": "our DFT code", "known_error": "In our tests on ten compounds of lanthanides with 4f in the core, our DFT code's charge on the lanthanide was 0.03 to 0.08 e higher than VASP's, and no other element's differed by more."}, "notes": ["Sites are numbered by element in the order of the structure's list, and are given only where an element's atoms differ by 0.05 e or more.", "A Bader charge is not an oxidation state: in a salt it's usually smaller, and in an alloy it also counts how the atoms share the space.", "Our own script averages the atoms' charges, and gives any maximum of the density on a bond between two like atoms of a non-metal or metalloid to those atoms.", "Electrons between the atoms, as in an electride, count as an atom's unless the density has a maximum there.", "The remaining notes are on the crystal's structure and ground state.", "Tm is calculated as trivalent, with its 4f electrons held in the core, so their moment and levels are left out. Its PAW file is pslibrary's, regenerated with an added f projector that was set by agreement with VASP.", "r²SCAN puts the magnetic metals Cr, Fe and Co too low in energy beside many of their compounds, so one that has been made can seem unstable, most of all where that element is among its competing phases.", "A non-collinear magnetic order, of which none was calculated, may be lower.", "r²SCAN can give a metal moments that are too large, or that the real one lacks, and can choose the wrong order."], "structure": {"cell": {"a": 5.049, "c": 7.758}, "sites": [["Tm", "1a", 0, 0, 0], ["Co", "6i", 0.5, 0, 0.2505], ["Ge", "2c", "1/3", "2/3", 0], ["Ge", "2d", "1/3", "2/3", 0.5], ["Ge", "2e", 0, 0, 0.3444]], "relaxed_in": "r²SCAN", "starting_structure": "a calculated one from the Materials Project"}, "values": {"mean_charges_e": {"Tm": 1.58, "Co": -0.15, "Ge": -0.11}, "charges_of_unlike_sites_e": {"Ge1": -0.34, "Ge2": 0.11, "Ge3": -0.11}, "mean_basin_volumes_Å3": {"Tm": 13.4, "Co": 11.5, "Ge": 14.8}}, "ground_state": {"method": "r²SCAN", "program": "our DFT code", "energy_above_hull_meV_per_atom": 62, "magnetic_order_without_4f_moments": "antiferromagnetic"}, "run_times": {"this_property": ["Our DFT code, r²SCAN single point with Bader charges (13 atoms, 600 k-points, spin-polarised): 2.5 min on 16 vCPUs (AMD EPYC)."]}}